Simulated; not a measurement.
{"formula": "SrCa8Ag6", "space_group": "R-3", "property": "Bader charges", "method": {"name": "r²SCAN, with Bader's analysis of the density", "program": "our DFT code", "known_error": "In our tests on over 100 crystals, our DFT code's and VASP's mean charges of an element differed by 0.01 e in the median, and by about 0.3 e at most, in perchlorates, where our DFT code's match a calculation with all the electrons."}, "notes": ["A Bader charge is not an oxidation state: in a salt it's usually smaller, and in an alloy it also counts how the atoms share the space.", "Our own script averages the atoms' charges, and gives any maximum of the density on a bond between two like atoms of a non-metal or metalloid to those atoms.", "Electrons between the atoms, as in an electride, count as an atom's unless the density has a maximum there."], "values": {"mean_charges_e": {"Sr": 1.23, "Ca": 1.26, "Ag": -1.89}, "mean_basin_volumes_Å3": {"Sr": 22.9, "Ca": 18.4, "Ag": 47.7}}, "structure": {"cell": {"a": 9.117, "c": 19.024}, "sites": [["Sr", "3a", 0, 0, 0], ["Ca", "6c", 0, 0, 0.3366], ["Ca", "18f", 0.0058, 0.3441, 0.8874], ["Ag", "18f", 0.0002, 0.3383, 0.0534]], "relaxed_in": "r²SCAN", "starting_structure": "a calculated one from the Alexandria database"}, "ground_state": {"method": "r²SCAN", "program": "our DFT code", "energy_above_hull_meV_per_atom": 83, "magnetic_order": "none"}, "run_times": {"this_property": ["Our DFT code, r²SCAN single point with Bader charges (15 atoms, 6×6×6 k-mesh): 17 s on 16 vCPUs (Intel Xeon)."]}}